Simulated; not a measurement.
{"formula": "PbC10N2H8Br2", "space_group": "C2/m", "property": "lattice thermal conductivity", "of": {"temperature_K": 300}, "method": {"name": "the phonons' Boltzmann equation by relaxation times, with three-phonon and isotope scattering, and wave-like tunnelling between branches, on forces from r²SCAN+rVV10", "program": "The DFT code and phono3py 4.13, with our own scripts for the force constants", "known_error": "In our tests near 300 K, some in PBEsol, crystals that were too anharmonic for this method or had imaginary modes came out at 0.3 to 4 times the measured value."}, "notes": ["Hydrogen's zero-point motion is large, and its effect on the force constants is left out. An element's sites are numbered in the order in which the structure lists them.", "Wavevectors q are in the reciprocal axes of the conventional cell.", "The vibrations are calculated without spin–orbit coupling, which can shift them with such heavy atoms.", "The remaining notes are on the crystal's structure and ground state.", "Without spin–orbit coupling, the gap in r²SCAN+rVV10 of a halide of Tl or Pb is typically about 10% too narrow."], "caution": "Some of these results are doubtful; see the notes after them.", "structure": {"cell": {"a": 12.064, "b": 12.419, "c": 4.135, "beta": 97.69}, "sites": [["N", "4g", 0, 0.2146, 0], ["H", "8j", 0.1475, 0.2228, 0.8], ["H", "8j", 0.1551, 0.4202, 0.7921], ["Pb", "2a", 0, 0, 0], ["C", "4g", 0, 0.4405, 0], ["C", "8j", 0.0823, 0.2701, 0.8902], ["C", "8j", 0.0856, 0.3815, 0.8858], ["Br", "4i", 0.1825, 0, 0.5722]], "relaxed_in": "r²SCAN+rVV10", "starting_structure": "a measured one from the Crystallography Open Database"}, "values": {"conductivity_W_per_m_K": null}, "ground_state": {"method": "r²SCAN+rVV10", "program": "dft", "energy_above_hull_meV_per_atom": 192, "magnetic_order": "none"}, "notes_on_the_results": {"notes": ["The conductivity isn't settled, since the fitted force constants give imaginary phonons, among them one of 28i cm⁻¹ at q = (0, 0, 1/2) (in the Brillouin zone of C2/m), with 65% of its kinetic energy on C (35% on C3 and 30% on C2), 18% on H (11% on H2) and 11% on Br, so the crystal may be unstable at 0 K in this method, though the error from the fit or the k-points can be as large in a soft mode.", "With the imaginary modes simply left out, phono3py gives 1.5 W/(m K) at 300 K, as a mean over directions, with principal values from 0.14 to 2.6. That is by relaxation times and tunnelling, and without four-phonon scattering. It may be far off, and counts as no value. In our test in DFT, five real crystals with modes of up to 110i cm⁻¹ came out at 0.3 to 1.9 times their measured conductivities.", "Its harmonic spectrum, by frozen waves, leaves it unsettled whether any mode is imaginary. The lowest came out at 34i cm⁻¹ at q = (0, 0, 1/2)."]}, "run_times": {"this_property": ["Drawing of randomly displaced supercells: 3 s on 4 vCPUs (AMD EPYC).", "r²SCAN+rVV10 single point, 74 runs: from 5 s (69 atoms, 4 k-points) to 17 s (115 atoms, 2×2×2 k-mesh) on 16 vCPUs (AMD EPYC), summing to 11 min.", "r²SCAN DFPT permittivity and Born charges with their ground state (23 atoms, 64 k-points, further k-points of its own for the field's response): 18 s on 16 vCPUs (AMD EPYC).", "phono3py, harmonic phonons, after a fit of force constants to given forces (23 atoms, 198 q-points): 2.5 min on 16 vCPUs (AMD EPYC).", "phono3py, phonon Boltzmann transport by relaxation times with three-phonon scattering, after a fit of force constants to given forces (23 atoms, 198 q-points): 4.0 min on 16 vCPUs (AMD EPYC).", "Together these used 4.8 vCPU-hours."]}}